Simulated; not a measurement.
{"series": "Hf0.75Zr0.25O2 with n Ba on cation sites and n anion vacancies, in a cell of 32 formula units, stress-free", "what_changes": "the number n", "about": "These values are gathered from the members' own records, and the series may have further members that aren't given here. A pair of members is compared in the methods that have both. The methods disagree on it if two put it in opposite orders, each by more than any stated margin, and it's otherwise too close to tell if one is within that margin. Signs are counted likewise. A percentage is null where the mean size is within the margin. Agreement between methods doesn't show that they're right.", "quantities": [{"quantity": "the monoclinic (P2₁/c) phase's energy over the polar phase's, in meV per formula unit"}, {"quantity": "the tetragonal (P4₂/nmc) phase's energy over the polar phase's, in meV per formula unit"}, {"quantity": "the polar phase's gap, in eV", "methods_and_checks": ["DFT, from structures that the learned potential PET-MAD proposed. Each semilocal functional has its own relaxations, and any other method is a single point on those of r²SCAN+rVV10. The gap counts a defect's level. The nearest checks against measurements follow. The HSE06 gap, against a film of Hf0.5Zr0.5O2: 6% too high on 1 value (mark 10%). This met our marks."], "agreement": {"margin": 0.03, "all methods": {"on_each_pair's_order": {"agree": 3, "disagree": 0}}, "r²SCAN against r²SCAN+rVV10": {"on_each_pair's_order": {"agree": 3, "disagree": 0}, "mean_difference": 0.00667, "mean_absolute_difference_as_percent_of_the_mean_size": 0.3}, "PBEsol against r²SCAN+rVV10": {"on_each_pair's_order": {"agree": 3, "disagree": 0}, "mean_difference": -0.537, "mean_absolute_difference_as_percent_of_the_mean_size": 12.2}, "LDA against r²SCAN+rVV10": {"on_each_pair's_order": {"agree": 3, "disagree": 0}, "mean_difference": -0.537, "mean_absolute_difference_as_percent_of_the_mean_size": 12.2}, "HSE06 against r²SCAN+rVV10": {"on_each_pair's_order": {"agree": 3, "disagree": 0}, "mean_difference": 1.1, "mean_absolute_difference_as_percent_of_the_mean_size": 25.0}}}, {"quantity": "the barrier to uniform reversal by the tetragonal structure, in meV per formula unit"}, {"quantity": "the barrier to uniform reversal across the cation planes, in meV per formula unit"}, {"quantity": "the barrier on the lowest free path found, in meV per formula unit"}, {"quantity": "the polarisation that reverses by the tetragonal structure, in μC/cm²", "methods_and_checks": ["DFT, from structures that the learned potential PET-MAD proposed. Each semilocal functional has its own relaxations, and any other method is a single point on those of r²SCAN+rVV10. The nearest checks against measurements follow, for r²SCAN+rVV10. The polarisation by the tetragonal route, against spontaneous ones inferred from Y-doped HfO2 films: 12% off on 3 values (mark 20%). This met our marks. That polarisation, against √3 times the remanent one of (111) HfO2 films with Ce, Y or Zr: 2.1 times as large on 5 values (mark 20%); the changes are 46% off; 2 of 2 go the right way. This missed our marks. A remanent value counts only the part of a film that is polar and switches."], "agreement": {"margin": 0.3, "all methods": {"on_each_pair's_order": {"agree": 1, "disagree": 0}}, "r²SCAN against r²SCAN+rVV10": {"on_each_pair's_order": {"agree": 1, "disagree": 0}, "mean_difference": -1.75, "mean_absolute_difference_as_percent_of_the_mean_size": 3.4}, "PBEsol against r²SCAN+rVV10": {"on_each_pair's_order": {"agree": 1, "disagree": 0}, "mean_difference": 0.55, "mean_absolute_difference_as_percent_of_the_mean_size": 1.1}, "LDA against r²SCAN+rVV10": {"on_each_pair's_order": {"agree": 1, "disagree": 0}, "mean_difference": 2.7, "mean_absolute_difference_as_percent_of_the_mean_size": 5.3}}}, {"quantity": "the polarisation that reverses across the cation planes, in μC/cm²", "methods_and_checks": ["DFT, from structures that the learned potential PET-MAD proposed. Each semilocal functional has its own relaxations, and any other method is a single point on those of r²SCAN+rVV10. The nearest checks against measurements follow, for r²SCAN+rVV10. The polarisation by the tetragonal route, against spontaneous ones inferred from Y-doped HfO2 films: 12% off on 3 values (mark 20%). This met our marks. That polarisation, against √3 times the remanent one of (111) HfO2 films with Ce, Y or Zr: 2.1 times as large on 5 values (mark 20%); the changes are 46% off; 2 of 2 go the right way. This missed our marks. A remanent value counts only the part of a film that is polar and switches."], "agreement": {"margin": 0.3, "all methods": {"on_each_pair's_order": {"agree": 3, "disagree": 0}}, "r²SCAN against r²SCAN+rVV10": {"on_each_pair's_order": {"agree": 3, "disagree": 0}, "mean_difference": 1.47, "mean_absolute_difference_as_percent_of_the_mean_size": 2.3}, "PBEsol against r²SCAN+rVV10": {"on_each_pair's_order": {"agree": 3, "disagree": 0}, "mean_difference": 0.1, "mean_absolute_difference_as_percent_of_the_mean_size": 0.7}, "LDA against r²SCAN+rVV10": {"on_each_pair's_order": {"agree": 3, "disagree": 0}, "mean_difference": -0.3, "mean_absolute_difference_as_percent_of_the_mean_size": 0.5}}}]}